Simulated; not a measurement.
{"formula": "Ce3Ga3Ge2O10S3", "space_group": "C2", "property": "the gap and the moments in a hybrid functional", "method": {"name": "a hybrid functional, starting from the crystal as relaxed in r²SCAN", "program": "dft", "settings": {"hybrid": "PBE0"}, "run_in": "PBE0", "as_run": ["The DFT code calculated the crystal as relaxed in r²SCAN, with no atom moved and in its magnetic order, in PBE0, which has 25% exact exchange at every range, with the rest of exchange and correlation from PBE."], "in_general": "Bands and any moments are made self-consistent in the hybrid from the ground state's magnetic order, with atoms held and without spin–orbit coupling. The less a crystal screens, the more exact exchange it needs. In our tests against 125 nonmagnetic solids' measured gaps, HSE06 was mostly nearer where PBE0 gave under 5 eV, which averaged 0.5 too wide. PBE0 was nearer above. Beyond 6.5 eV both fell short. The DFT code gives the levels and the moments, and our own scripts find the band edges among them.", "caveats": ["The starting structure is from Yan et al., Dalton Transactions, 2025, doi:10.1039/d5dt01100k."]}, "notes": ["The DFT code calculated the crystal as relaxed in r²SCAN, with no atom moved and in its magnetic order, in PBE0, which has 25% exact exchange at every range, with the rest of exchange and correlation from PBE."], "structure": {"cell": {"a": 22.955, "b": 10.11, "c": 14.842, "beta": 130.25}, "sites": [["Ce", "4c", 0.0085, 0, 0.1332], ["Ce", "4c", 0.0139, 0.0047, 0.639], ["Ce", "4c", 0.1777, 0.4421, 0.8019], ["Ce", "4c", 0.1798, 0.4254, 0.3051], ["Ce", "4c", 0.1895, 0.4665, 0.5643], ["Ce", "4c", 0.1928, 0.4664, 0.0674], ["Ga", "2a", 0, 0.4446, 0], ["Ga", "2b", 0, 0.4416, 0.5], ["Ga", "4c", 0.0003, 0.4436, 0.2487], ["Ga", "4c", 0.0938, 0.7283, 0.5925], ["Ga", "4c", 0.0941, 0.7288, 0.3429], ["Ga", "4c", 0.0955, 0.7275, 0.0964], ["Ga", "4c", 0.0952, 0.7277, 0.8473], ["Ge", "4c", 0.1658, 0.1326, 0.4107], ["Ge", "4c", 0.1667, 0.1334, 0.6713], ["Ge", "4c", 0.1666, 0.1352, 0.1737], ["Ge", "4c", 0.1669, 0.1355, 0.9094], ["O", "2a", 0, 0.8078, 0], ["O", "2b", 0, 0.8125, 0.5], ["O", "4c", 0.0009, 0.8102, 0.7522], ["O", "4c", 0.0781, 0.0579, 0.3414], ["O", "4c", 0.0794, 0.0607, 0.5579], ["O", "4c", 0.0805, 0.0567, 0.068], ["O", "4c", 0.0815, 0.0588, 0.8514], ["O", "4c", 0.0873, 0.5451, 0.5848], ["O", "4c", 0.0878, 0.545, 0.8411], ["O", "4c", 0.0888, 0.5447, 0.0901], ["O", "4c", 0.0886, 0.5454, 0.3371], ["O", "4c", 0.163, 0.1106, 0.7867], ["O", "4c", 0.1704, 0.2991, 0.4438], ["O", "4c", 0.1718, 0.1554, 0.2977], ["O", "4c", 0.1716, 0.3013, 0.1498], ["O", "4c", 0.1731, 0.3026, 0.661], ["O", "4c", 0.1729, 0.3041, 0.9336], ["O", "4c", 0.2461, 0.0367, 0.512], ["O", "4c", 0.248, 0.0419, 0.7281], ["O", "4c", 0.2478, 0.0428, 0.233], ["O", "4c", 0.2485, 0.0455, 0.0157], ["S", "4c", 0.0081, 0.3158, 0.1323], ["S", "4c", 0.0097, 0.3175, 0.6356], ["S", "4c", 0.1537, 0.8087, 0.2788], ["S", "4c", 0.1552, 0.7939, 0.7801], ["S", "4c", 0.16, 0.7824, 0.5341], ["S", "4c", 0.1638, 0.7797, 0.0399]], "relaxed_in": "r²SCAN", "starting_structure": "a measured one, from a paper's table"}, "values": {"band_gap_by_PBE0_in_eV": 3.92}, "notes_on_the_results": {"notes": ["Band gap (PBE0): 3.92 eV, direct, at Γ. Both edges belong to the majority spin. r²SCAN's own gap is 0.77 eV, and direct, at a point near k = (0.83, 0, 0). Here k is in the reciprocal axes of the conventional cell.", "Moments in PBE0: Ce1 0.93 (0.93 before), Ce2 0.94 (0.94 before), Ce4 0.94 (0.94 before), Ce3 0.93 (0.94 before), Ce5 0.93 (0.93 before), Ce6 0.93 (0.93 before) μB, with a net moment of 3.00 μB per formula unit."]}, "run_times": {"this_calculation": ["PBE0 single point (84 atoms, 4 k-points, spin-polarised): 85 min on 32 vCPUs (AMD EPYC).", "PBE0 single point with band energies (84 atoms, 4 k-points, bands at 2 k-points, spin-polarised): 2.4 h on 32 vCPUs (AMD EPYC).", "Together these used 122 vCPU-hours."]}}